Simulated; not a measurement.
{"formula": "La6AgSe5", "space_group": "C2/m", "property": "Bader charges", "method": {"name": "r²SCAN+rVV10, with Bader's analysis of the density", "program": "our DFT code", "known_error": "In our tests on over 100 crystals, our DFT code's and VASP's mean charges of an element differed by 0.01 e in the median, and by about 0.3 e at most, in perchlorates, where our DFT code's match a calculation with all the electrons."}, "notes": ["A Bader charge is not an oxidation state: in a salt it's usually smaller, and in an alloy it also counts how the atoms share the space.", "Our own script averages the atoms' charges, and gives any maximum of the density on a bond between two like atoms of a non-metal or metalloid to those atoms.", "Electrons between the atoms, as in an electride, count as an atom's unless the density has a maximum there."], "structure": {"cell": {"a": 7.495, "b": 12.963, "c": 7.479, "beta": 109.5}, "sites": [["Ag", "2a", 0, 0, 0], ["La", "4i", 0.2541, 0, 0.7471], ["La", "8j", 0.2468, 0.3305, 0.7474], ["Se", "2d", 0, 0.5, 0.5], ["Se", "4g", 0, 0.3339, 0], ["Se", "4h", 0, 0.1662, 0.5]], "relaxed_in": "r²SCAN+rVV10", "starting_structure": "a calculated one from the Alexandria database"}, "values": {"mean_charges_e": {"Ag": -1.61, "La": 1.53, "Se": -1.51}, "mean_basin_volumes_Å3": {"Ag": 36.0, "La": 23.8, "Se": 32.8}}, "ground_state": {"method": "r²SCAN+rVV10", "program": "our DFT code", "energy_above_hull_meV_per_atom": 23, "magnetic_order": "none"}, "run_times": {"this_property": ["Our DFT code, r²SCAN+rVV10 single point with Bader charges (12 atoms, 288 k-points): 19 s on 16 vCPUs (AMD EPYC)."]}}